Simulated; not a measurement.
{"formula": "RbGeTaSe5", "space_group": "P-1", "property": "electric field gradients and quadrupole couplings", "method": {"name": "r²SCAN+rVV10", "program": "dft", "known_error": "In our tests on 74 crystals, 83 quadrupole couplings of various elements lay typically 10% from the measured ones, and within 25% four times in five, though small ones can be far off."}, "notes": ["The gradients are for atoms at rest. Vzz is the tensor's principal value of largest size. A coupling is the size of eQVzz/h, for the isotope's tabulated quadrupole moment Q (Stone, IAEA, INDC(NDS)-0833, 2021). A site's number counts its element's sites in the structure's order.", "Spin–orbit coupling is left out, which can move the gradients at and beside Ta. In our tests it moved some heavy elements' by next to nothing, and Bi's in Bi₂Se₃ by over half."], "caution": "Some of these results are doubtful; see the notes after them.", "values": {"sites": {"Rb": {"Vzz_1e21_V_per_m2": 2.54, "asymmetry": 0.16, "Vzz_axis": "at 57° to its shortest bond (to Se)", "isotope": "87Rb", "quadrupole_coupling_size_MHz": 8.19, "highest_NQR_line_MHz": 4.11}, "Ge": {"Vzz_1e21_V_per_m2": 4.06, "asymmetry": 0.69, "isotope": "73Ge", "quadrupole_coupling_size_MHz": 19.2, "highest_NQR_line_MHz": 3.08}, "Ta": {"Vzz_1e21_V_per_m2": 6.78, "asymmetry": 0.63, "isotope": "181Ta", "quadrupole_coupling_size_MHz": 520, "highest_NQR_line_MHz": 107}, "Se1": {"Vzz_1e21_V_per_m2": 7.61, "asymmetry": 0.9}, "Se2": {"Vzz_1e21_V_per_m2": 30.0, "asymmetry": 0.44}, "Se3": {"Vzz_1e21_V_per_m2": 30.5, "asymmetry": 0.37}, "Se4": {"Vzz_1e21_V_per_m2": -35.7, "asymmetry": 0.4}, "Se5": {"Vzz_1e21_V_per_m2": -7.28, "asymmetry": 0.43}}}, "structure": {"cell": {"a": 7.283, "b": 7.21, "c": 9.329, "alpha": 71.8, "beta": 79.08, "gamma": 75.23}, "sites": [["Rb", "2i", 0.0798, 0.3844, 0.3153], ["Ge", "2i", 0.4798, 0.709, 0.3807], ["Ta", "2i", 0.2593, 0.9741, 0.9964], ["Se", "2i", 0.0657, 0.756, 0.9682], ["Se", "2i", 0.1874, 0.8897, 0.2953], ["Se", "2i", 0.2711, 0.1196, 0.7003], ["Se", "2i", 0.4339, 0.6193, 0.653], ["Se", "2i", 0.4305, 0.2595, 0.9967]], "relaxed_in": "r²SCAN+rVV10", "starting_structure": "a calculated one from the Open Quantum Materials Database"}, "ground_state": {"method": "r²SCAN+rVV10", "program": "dft", "energy_above_hull_meV_per_atom": 0, "magnetic_order": "none"}, "notes_on_the_results": {"notes": ["Where the asymmetry is near 1, Vzz's sign and axis say little.", "The remaining notes are on the crystal's structure and ground state.", "At its size, the gap in r²SCAN+rVV10 is typically 20 to 40% too narrow, by our tests, and can be under half the real one."]}, "run_times": {"this_property": ["r²SCAN+rVV10 single point with electric field gradients (16 atoms, 90 k-points): 11 s on 16 vCPUs (AMD EPYC)."]}}